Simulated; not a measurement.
{"formula": "BAsO3", "space_group": "P-1", "property": "refractive index and optical absorption", "method": {"name": "r²SCAN+rVV10 by independent particles, moved to HSE06's gap, without excitons, local fields, phonons or spin–orbit coupling", "program": "dft", "known_error": "In our tests on 54 crystals with direct gaps over 1.2 eV, it missed the refractive index measured below the gap by 3% on average, while Abbe numbers were about a quarter too high, and absorption near the edge was often only half the measured."}, "notes": ["Local fields would lower the index and the absorption most for light polarised perpendicular to its chains.", "Coordinates of k are in the reciprocal axes of the conventional cell.", "The remaining notes are on the crystal's structure and ground state.", "The gap in r²SCAN+rVV10 is typically 20 to 30% too narrow, by our tests."], "values": {"refractive_index_at_long_wavelengths": 1.8, "electronic_permittivity": 3.25, "refractive_index_at_589_nm": 1.83, "refractive_index_at_589_nm_by_polarisation": {"at 27° from b": 1.75, "at 39° from c": 1.86, "at 29° from a": 1.88}, "birefringence_at_long_wavelengths": 0.121, "birefringence_at_589_nm": 0.129, "abbe_number": 40, "onset_of_direct_absorption_at_1_per_μm_eV": 5.79, "onset_above_band_gap_eV": 0.22, "onset_of_direct_absorption_at_10_per_μm_eV": 5.83, "direct_absorption_at_589_nm_per_μm": 0, "efficiency_of_an_ideal_solar_cell_0.5_μm_thick_by_direct_absorption_percent": 0.0}, "structure": {"cell": {"a": 4.592, "b": 4.781, "c": 5.868, "alpha": 82.52, "beta": 75.18, "gamma": 87.81}, "sites": [["B", "2i", 0.2062, 0.0171, 0.2176], ["As", "2i", 0.2925, 0.3212, 0.7677], ["O", "2i", 0.0134, 0.7991, 0.3297], ["O", "2i", 0.1164, 0.2457, 0.0822], ["O", "2i", 0.497, 0.0069, 0.2392]], "relaxed_in": "r²SCAN+rVV10", "starting_structure": "a calculated one from the Alexandria database"}, "ground_state": {"method": "r²SCAN+rVV10", "program": "dft", "energy_above_hull_meV_per_atom": 59, "magnetic_order": "none"}, "notes_on_the_results": {"notes": ["Every transition is moved up by 0.96 eV, which makes the least direct gap 5.79 eV, as in HSE06. The band gap in HSE06 is 5.57 eV, and without phonons nothing is absorbed between the two.", "The transition across r²SCAN+rVV10's least direct gap, at a point near k = (0.42, −0.02, 0.35), is weak: its Kane energy 2|p|²/m is 0.38 eV, as a mean over polarisations. The first transition at that point whose mean Kane energy is 1 eV or more lies 0.73 eV higher. But absorption is strong just above that gap, so the transition across the least direct gap doesn't describe the edge.", "The polarisations' onsets lie close together: their spread, from where one reaches 1 per μm to where all do, is 0.08 eV.", "Up to 13 eV, the mean ε₂, smoothed by 0.1 eV, has peaks of 2.1 at 6.1 eV, 4.0 at 8.0 eV and 4.3 at 9.3 eV.", "The onsets share the error of HSE06's gap. In our tests on crystals other than halides to which it gave 4 to 6 eV, HSE06 missed 14 measured band gaps by 0.4 eV on average, nearly always too narrow, and 28 edges of absorption by as much, either way.", "The remaining notes are on the crystal's structure and ground state.", "Another structure of this formula, one from OQMD in space group P2_1/c, whose strongest bonds, judged by their lengths, form layers, lies 15 meV per atom below the crystal."]}, "run_times": {"this_property": ["HSE06 single point with band energies (10 atoms, 48 k-points, bands at 8 k-points): 11 s on 16 vCPUs (AMD EPYC).", "r²SCAN+rVV10 single point with independent-particle optics (10 atoms, 144 k-points, 72-point k-mesh for the optics, 65 bands, k·p interpolation between the k-points): 37 s on 4 vCPUs (AMD EPYC).", "r²SCAN+rVV10 single point with independent-particle optics (10 atoms, 144 k-points, 1 k-point for the optics, 19 empty bands): 25 s on 4 vCPUs (AMD EPYC).", "Together these used 7.1 vCPU-minutes."]}}